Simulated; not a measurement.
{"property": "binding of a point defect to a dislocation", "host": "InP", "host_structure": "zinc-blende", "dislocation": "30° Shockley partial", "burgers_vector": "1/6⟨112⟩, 2.41 Å long", "line": "⟨110⟩", "glide_plane": "{111}", "core": "P core", "form": "glide set, with its core atoms paired along the line", "defect": "interstitial Li", "series": ["Interstitials at the 30° Shockley partial (P core) in InP, by defect", "Interstitial Li at the dislocations of InP, by dislocation"], "definition": "The defect's energy in the perfect crystal less that at its best place found at the core, each over the same cell without it, so that a positive value means attraction. The defect is defined by the atoms added and removed, and may take any shape. The main value has the Fermi level at the middle of each method's own gap, and on each side the charge that HSE06 makes stable there, among those found. The cores' own bands keep their filling.", "cell": "A periodic cell of 576 atoms, 16.7 Å long along the line, has two straight dislocations of opposite sign, joined by a ribbon of intrinsic stacking fault. Each lies 20 Å from the nearest other, and the cell was strained to cancel its mean stress, except along the line. The two cores are chemically unlike, and can carry opposite charges, which shifts each one's electrostatic potential. One dislocation takes the defect.", "method": "Plane-wave PAW DFT in our DFT code, at 0 K, with no vibrations or spin–orbit coupling. Every run has a cutoff of 330 eV (the middle of its fade, and below the program's default for many elements) and Gaussian smearing of 0.01 eV. r²SCAN relaxed the structures, at its own lattice. The values in HSE06 and a dielectric-dependent r²SCAN hybrid (10.3% exact exchange, which is 1/ε∞ in r²SCAN) are single points on those. Each supercell's energy follows our DFT code's search for lower electronic states, magnetic ones included. The reference is a perfect supercell of 576 atoms with the same length along the line. Forces are under 0.02 eV/Å, at the k-point (¼, ¼, ¼). Charged cells have Kumagai and Oba's correction, with r²SCAN's static permittivity (a mean of 12.7), and the two cells are aligned by the potential at the atoms farthest from the cores. A charge counts only where our own test finds its carriers bound to the defect, and not spread through the cell or along a core. A carrier that only a hybrid's own relaxation would trap is missed.", "search": "At the core the learned potential PET-MAD made 96 relaxations, from unlike hollows and other places and from random leaps. At each charge of the main search another learned potential relaxed 76 starts. In 112 more in all, the interstitial had changed places with a near atom. DFT relaxed 18 structures: the lowest of those, and at other charges its own lowest, and some for their likeness to the crystal's best. The perfect crystal was searched likewise, with 5 in DFT.", "known_errors": "This kind of calculation missed its small check against measurements. In Si, r²SCAN binds neutral O 44% and neutral B 90% more strongly than measured, and neutral Au 53% more weakly, though measurements average over sites. A weaker check of sites, mostly against images of nitride alloys, passed with 9 of 10: in eight cases in GaN, AlN and diamond (four from one experiment) r²SCAN puts the solute on the observed side of the core, as its size alone would, and in GaN it picks the dislocation that gathers more Al, but not the one that gathers more Mg. Binding energies in other hosts, and the charge levels, are unchecked. In 15 repeats, a cell with 1.8 times the atoms changed r²SCAN's binding by 0.025 eV (3%) on average, and by up to 0.08 eV (20%) for a charged dopant in GaAs. In 5, a longer line changed it by 0.016 eV (1%) on average. In 29 random cases, two searches from different seeds, one twice as wide and neither with exchanges of atoms, gave main values within 0.05 eV in 25. For a vacancy and an interstitial in SiC they differed by 0.6 and 0.7 eV (19 and 66%). In 6 cases the energy at some charge differed by over 0.1 eV, so the other charges and the levels are less sure. On 67 bindings in 14 semiconductors, r²SCAN in VASP differed by 0.024 eV (2%) on average, and at most by 0.18 eV (43%), for Cu in InP. That leaves out five in which VASP ended in another spin state, and those in which it gave no value. In 58 tests of r²SCAN, PBEsol and RPBE on small cells, these settings gave forces within 0.5% of those at 600 eV with the default cores.", "doubts": ["A charged defect's binding here includes the electrostatic potential of a charged line, which depends on the distance to the other core, and in a real crystal on its screening.", "Some of these results are doubtful; see the notes after them."], "charge": {"at_the_core": 1, "in_the_perfect_crystal": 1}, "binding_energy_eV": {"r²SCAN": -0.04, "HSE06": -0.05, "dielectric-dependent r²SCAN hybrid": -0.05}, "agreement": "All find repulsion. They span 0.01 eV, or 21% of their mean size.", "by_charge": {"+1": {"r²SCAN at the core": "4 P + 6 In at 2.53–3.10 Å, 0.0 μB", "r²SCAN in the perfect crystal": "4 P + 6 In at 2.54–3.05 Å, 0.0 μB", "binding_eV": {"r²SCAN": -0.04, "HSE06": -0.05}}, "0": {"r²SCAN at the core": "4 P + 6 In at 2.49–3.06 Å, 1.0 μB, and metastable, as freeing carriers to a band gains 0.15 eV", "r²SCAN in the perfect crystal": "leaves electrons in a band"}, "−1": {"r²SCAN at the core": "4 P + 2 In at 2.37–2.95 Å, 0.0 μB", "r²SCAN in the perfect crystal": "leaves electrons in a band"}, "−3": {"r²SCAN at the core": "4 P + 2 In at 2.35–2.93 Å, 0.0 μB, but not stable while the clean core is neutral, so the core itself may hold these carriers", "r²SCAN in the perfect crystal": "not calculated"}}, "charge_levels": {"about": "Transitions between the charges that count, in eV above the perfect crystal's valence edge, so with no shallow, hydrogen-like ones. HSE06 has only the charges that r²SCAN makes stable in or near its gap, at the core or in the crystal. The core's are given only within the window in which the clean core stays neutral, as judged by the clean array's bands and by opening a bond to trap two carriers.", "r²SCAN": {"crystal's_gap": 1.03, "in_the_perfect_crystal": "none found", "window": [0.49, 0.99], "at_the_core": {"+1/−1": 0.56}, "binding_eV_with_the_Fermi_level_at_the_window's_ends": [-0.04, 0.82]}, "HSE06": {"crystal's_gap": 1.36, "in_the_perfect_crystal": "none found", "window": [0.55, 1.29], "at_the_core": {"+1/−1": 0.83}, "binding_eV_with_the_Fermi_level_at_the_window's_ends": [-0.05, 0.87]}}, "by_place": {"about": "r²SCAN's binding at each unlike place that it relaxed, with the charge +1 there and in the perfect crystal.", "columns": ["x from the core's middle (Å)", "y", "the clean site's volume (% over the crystal's)", "nearest atoms", "binding (eV)"], "rows": [[1.6, 5.6, 1.7, "4 P + 6 In at 2.53–3.10 Å", -0.04], [-1.4, -4.7, -1.7, "4 P + 6 In at 2.48–3.08 Å", -0.11], [-0.6, 2.0, 3.2, "4 P + 2 In at 2.56–2.91 Å", -0.13], [3.0, 2.2, 2.1, "4 P + 3 In at 2.46–3.06 Å", -0.18]]}, "structures_in_r²SCAN": {"about": "Of the main states. Atoms are given in Å from the guest, with z along the line, and at the core y normal to {111}. The crystal's nearest neighbours are 2.56 Å apart. An interstitial's clean site is the six nearest atoms of the clean cell. A Löwdin charge depends on its basis, and suits only a comparison of the two places.", "clean_core": {"period_ang": 8.35, "in_8.35_ang_of_line": {"rings_of_3_4_5_or_7_atoms": {"5": 3}, "atoms_without_their_four_usual_neighbours": {"P bonded to 3 In and 1 P": 2}}, "shortest_and_longest_bonds_ang": {"In–P": [2.51, 2.68], "P–P": [2.24, 2.24]}, "least_and_greatest_bond_angle_deg": [89, 127]}, "at_the_core": {"ang_from_the_core's_middle": 5.8, "side": "away from the extra half-plane (stretched)", "clean_site's_Voronoi_volume_percent_over_the_crystal's": 1.7, "electron's_potential_energy_at_the_clean_site_over_the_far_atoms'_eV": -0.13, "nearest_atoms": "4 P + 6 In at 2.53–3.10 Å", "host_atoms_that_moved_over_0.3_bonds": 0, "Lowdin_charge_e": 0.74, "moment_added_to_the_cell_muB": 0.0, "charge_correction_eV": 0.06, "atoms": ["Li 0.00 0.00 0.00", "P -1.26 0.82 2.03", "P 0.04 -2.54 0.02", "P 2.38 0.90 0.07", "P -1.25 0.84 -2.11", "In 1.20 1.80 -2.10", "In 2.53 -1.70 0.16", "In 1.19 1.78 2.20", "In -1.28 -1.82 2.11", "In -1.33 -1.78 -2.16", "In -2.55 1.77 -0.07"]}, "in_the_perfect_crystal": {"nearest_atoms": "4 P + 6 In at 2.54–3.05 Å", "host_atoms_that_moved_over_0.3_bonds": 0, "Lowdin_charge_e": 0.75, "moment_added_to_the_cell_muB": 0.0, "charge_correction_eV": 0.06, "atoms": ["Li 0.00 0.00 0.00", "P -1.20 0.84 2.07", "P -1.19 0.84 -2.08", "P 2.40 0.84 0.00", "P 0.00 -2.54 -0.01", "In 1.24 1.75 2.15", "In -2.48 1.75 0.00", "In -1.24 -1.76 2.14", "In 1.24 1.75 -2.15", "In -1.24 -1.76 -2.15", "In 2.49 -1.76 0.00"]}}, "notes_on_the_results": {"doubts": ["The defect is hardly bound or is repelled, so the value is only that of the best place tried, 6 Å from the core's middle, and would tend to zero farther out."]}, "run_times": ["r²SCAN relaxation of the host alone in the dipole's cell, with a search for lower electronic states, in our DFT code (576 atoms): 53 s on one H100.", "a search of a defect's sites and shapes, with the learned potential PET-MAD, 2 runs (576 atoms): 186 to 303 s each on 16 vCPUs (AMD EPYC).", "r²SCAN relaxation of the defect in the dipole's cell, with a search for lower electronic states, in our DFT code, 18 runs (577 atoms): 49 to 170 s each on one H100.", "relaxations with a learned potential, and not DFT, 12 runs (577 atoms): 6 to 21 s each on one shared H100.", "r²SCAN relaxation of the host after the guest has left, in the dipole's cell, with a search for lower electronic states, in our DFT code, 2 runs (576 atoms): 90 s each on one H100.", "HSE06 single point of the defect in the dipole's cell, with a search for lower electronic states, in our DFT code, 3 runs (577 atoms): 122 to 129 s each on one H100.", "HSE06 single point of the host alone in the dipole's cell, with a search for lower electronic states, in our DFT code (576 atoms): 116 s on one H100.", "r²SCAN relaxation of carriers that the clean core traps, in the dipole's cell, with a search for lower electronic states, in our DFT code, 2 runs (576 atoms): 64 to 370 s each on one H200.", "HSE06 single point of carriers that the clean core traps, in the dipole's cell, with a search for lower electronic states, in our DFT code (576 atoms): 123 s on one H100.", "dielectric-dependent r²SCAN hybrid single point of the defect in the dipole's cell, with a search for lower electronic states, in our DFT code (577 atoms): 164 s on one H100.", "dielectric-dependent r²SCAN hybrid single point of the host alone in the dipole's cell, with a search for lower electronic states, in our DFT code (576 atoms): 146 s on one H200.", "r²SCAN relaxation of the host alone in the perfect supercell, with a search for lower electronic states, in our DFT code (576 atoms): 46 s on one H100.", "r²SCAN relaxation of the defect in the perfect supercell, with a search for lower electronic states, in our DFT code, 5 runs (577 atoms): 48 to 64 s each on one H200.", "HSE06 single point of the defect in the perfect supercell, with a search for lower electronic states, in our DFT code (577 atoms): 107 s on one H200.", "HSE06 single point of the host alone in the perfect supercell, with a search for lower electronic states, in our DFT code (576 atoms): 111 s on one H200.", "dielectric-dependent r²SCAN hybrid single point of the defect in the perfect supercell, with a search for lower electronic states, in our DFT code (577 atoms): 148 s on one H200.", "dielectric-dependent r²SCAN hybrid single point of the host alone in the perfect supercell, with a search for lower electronic states, in our DFT code (576 atoms): 148 s on one H200."]}